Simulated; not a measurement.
{"title": "Selective deposition: MoOCl₄ [tetrachlorooxomolybdenum] on a layer of the inhibitor AcOH [acetic acid] on amorphous Al₂O₃ with 7.2 OH per nm²", "layer": {"each_molecule_binds_by": "AcOH + OH* → C₂H₃O₂* + H₂O", "molecules_in_the_full_cell": 6, "molecules_per_nm2": 5.4, "note": "The layer is taken as given here, whether or not it would form and last at a process's temperature."}, "notation": "A star marks what is bound to the surface, and an inhibitor's group is written as its formula in square brackets.", "series": [{"series": "Selective deposition: MoOCl₄ [tetrachlorooxomolybdenum] on a layer of AcOH [acetic acid] on each surface", "what_changes": "the surface"}, {"series": "Selective deposition: each precursor on a layer of AcOH [acetic acid] on amorphous Al₂O₃ with 7.2 OH per nm²", "what_changes": "the precursor"}, {"series": "Selective deposition: MoOCl₄ [tetrachlorooxomolybdenum] on a layer of each inhibitor on amorphous Al₂O₃ with 7.2 OH per nm²", "what_changes": "the inhibitor"}], "method": {"slab": "The slab was cut from a glass that the learned potential PET-MAD-S 1.6 quenched from the melt, and that r²SCAN+rVV10 relaxed to zero stress. Its lower part is held, and carries three split water molecules. That potential placed the water, and annealed the slab, and r²SCAN+rVV10 then chose among several forms. Learned potentials proposed the layer's packing. For this record DFT relaxed all but the 52 held atoms of the slab's 141 (Al₃₆C₁₂H₂₆O₆₇), in a periodic cell of 10.36 by 10.70 Å at 90° (1.11 nm²) that is 30 Å high. Those atoms and that height are the full layer's.", "dft": "Plane-wave PAW DFT, with a cutoff of 540 eV (around which the plane waves fade out), the Γ point alone, Gaussian smearing of 0.01 eV and a dipole correction. Each gas is one molecule in a box, at the same cutoff. Structures were converged on r²SCAN+rVV10's own forces, to 0.05 eV/Å, or at worst 0.1, unless a doubt says otherwise, by our optimiser, in which a learned potential only chooses the next point. Each energy is then a single point with a search for lower electronic states, magnetic ones included. The values in HSE06-D3(BJ), optB88-vdW and rev-vdW-DF2 are such single points on r²SCAN+rVV10's structures, and not those methods' own minima or saddles.", "search": "The structures were proposed by the potential PET-MAD (PET-MAD-S 1.6, learned from r²SCAN without spin), with D3(BJ) added. For binding, the whole precursor was dropped on the layer from up to 32 starts, and the lowest were briefly annealed with the layer. A reaction's own start counts as bound too, unless the potential's way in to it has a hump that would hinder it. A lower start behind such a hump is noted, or listed as a reaction if it binds by over 1.8 eV. Each search's energies count from the lowest, in DFT, of a few forms of the layer alone, among them any lower one that it had itself made. These reactions were searched, unless a note says otherwise: the sort that is fastest on the clean face and up to two others, at the roomiest places that the layer leaves, and the likeliest of a few sorts of attack on the inhibitor. For each, the precursor was lowered into the layer from up to 32 starts, held with its bonds half made, and annealed. The lowest structures were climbed to saddles, or scanned along those bonds. Where the top was low, the precursor was also drawn back out by stages, to look for a higher point on its way in. DFT then converged the best path's top and its products, but didn't follow the path between them. A saddle has a negative curvature in DFT along the reacting bonds, and may have soft unstable motions besides. Where none was reached, the top is a structure that springs held, without the springs' energy, which can lie above or below the true saddle. Where the way in has a top too, the values are for the one whose free energy at 500 K is estimated to be higher, and each rate takes whichever is higher by its own method and temperature. One search or more was repeated with springs that keep the face's reacting atoms or the attacked inhibitor in place, as its first path had strayed. That can also bar a real path, such as one that pulls an atom out of the face. A second learned potential also annealed some of the best structures, and its structure is used where DFT found that clearly lower. A lower pose or path, or another reaction altogether, may exist.", "states": "All of these are r²SCAN+rVV10's, unless a key names another method. An atom's number is its place in the cell, and a bonded neighbour is any atom within about 1.3 times the sum of the covalent radii, which at a saddle can be a mere contact. Energies count from the surface before the step, with any arriving gas far away. A slab's gap and edges are those of the whole thin slab at its k-points, surface states and underside included, so they aren't the material's own. The dipole is the whole cell's, and is positive where its positive end is on top. The room above a site is the mean distance to the inhibitors' nearest heavy atom from points 1.5, 3 and 4.5 Å above it, each counted up to 6 Å. Positions are those of the precursor and the atoms that hold it, with the vacuum along +z.", "rates": "Rates are by transition-state theory, from each named method's energies on r²SCAN+rVV10's structures, with a value for each temperature. The spread is the range of the methods' logarithms. rev-vdW-DF2 and optB88-vdW are close kin, so their agreement shows little. Gases are ideal, with their translation, rigid rotation, symmetry number and spin. Calculated vibrations are r²SCAN+rVV10's harmonic ones, of the whole molecule and of the surface's light atoms that it engages. A small imaginary one counts as real, and any under 50 cm⁻¹ is raised to that. Vibrations from the clean face are r²SCAN+rVV10's harmonic ones for the same sort of state without the inhibitor, so they leave out any entropy that crowding takes. Estimated vibrations come from a rule of ours, which turns a gas's rigid motions into soft vibrations and is fitted to calculated ones, so their prefactors are only typical ones. On 919 calculated states, most of them outside that fit, it misses the free energy's thermal part by 12% on average (about 13-fold in a rate at 280 °C), and by far more with bulky ligands, so it's shifted to match a like calculated state where there is one. Every site is taken to cover 0.2 nm², to match the calculated one, to ignore its neighbours and to trap each molecule that strikes it while it's empty. Desorption follows from that by detailed balance. “At once” marks a constant over kT/h, about 10¹³ s⁻¹, where this theory fails and no spread is given. A reaction's rate is how fast an unreacted site is converted for good, if that were its only reaction. A product can fall back until its by-product leaves, or until a further step uses it up, which is assumed to take a second. Only the time that a site spends unreacted is counted, so a rate can exceed that step's. The rate includes the wait for a molecule, so it can't exceed the collisions, and methods that all reach that limit may still differ on the barrier. Tunnelling, other conformers and a weakly bound molecule's free gliding are left out, so the spread isn't the whole error. These are single steps on an ideal face, and not rates of growth."}, "known_errors": ["This method's transition states missed our check against measurements: r²SCAN+rVV10 put 18 of 19, mostly of small molecules on silicon and metals, lower against the gas than experiments do, and was off by 0.38 eV on average (76% of their mean size, or 3.7 decades in a rate at 250 °C), and rev-vdW-DF2 by 0.30 eV (59%). A second check judged r²SCAN+rVV10's mean errors by pass marks that we fixed beforehand. Its measurements are mostly of small molecules, and its desorptions mostly of weakly bound ones, near 200 K. The 55 free-energy barriers to desorption from metals were 22% off, mostly too high, which passes, but is no better than guessing one value for all (rev-vdW-DF2 was 30% off, mostly too low, and misses). Without Au and Ag r²SCAN+rVV10's error is 32%, which would miss. The 31 on bare oxides and graphite were 18% off, which passes (rev-vdW-DF2 was 29% off, and misses). The 20 prefactors of desorption were 1.5 decades off, mostly too high, which only just passes, but is no better than guessing one value for all. The 16 free-energy barriers to a first reaction on metals were 26% off, mostly too low, which misses (rev-vdW-DF2 was 26% off, mostly too low, and misses). The 14 free-energy barriers to a layer's decomposition on metals were 51% off, mostly too high, which misses, and is no better than guessing one value for all (rev-vdW-DF2 was 50% off, and misses). The worst was four times too high, in a perfect layer that left its fragments no free site, and 3 more layers gave no value. The 10 chances that a precursor reacts at a collision were 4.2 decades off, too high in 8, which misses, and is no better than guessing one value for all (rev-vdW-DF2 was 4.0 decades off, too high in 8, and misses). About half of those references are our estimates from the dose that saturates a face, whereas the calculation is for its best site. The 12 chances that H₂ or CH₄ reacts at a collision with a metal were 1.6 decades off, too high in 12, which passes (rev-vdW-DF2 was 1.0 decades off, too high in 10, and passes). The 43 full layers' densities were 27% off, which misses. On metals the outcome was right for 42 of 43 molecules that react on heating, and 18 of 27 that leave whole, which misses. Another 5 of its slowest cases hadn't ended. No rate was checked for a precursor of Mo, Ru or Hf, on a native oxide, or for any precursor on a layer.", "The layer is one packing in a small periodic cell, on an ideal slab, and a missing molecule repeats in every cell. A real layer has a range of gaps, and boundaries and dirt, and can spread aside to make room. A co-reactant can also change it, as by hydrolysing a silane's remaining ligands. So these numbers don't say whether a real film grows. No barrier in a layer has been checked against a measurement.", "Forty cases on layers were searched again, from another seed and with twice the effort. In r²SCAN+rVV10, 76 bound states moved by 0.06 eV on average (5% of the binding), and three were lower by 0.2 to 0.9 eV. 126 reactions' tops moved by 0.15 eV (13% of their mean distance from the gas's level): 12 were lower by 0.2 to 1.3 eV, and 14 higher by 0.2 to 1.0. So the fastest rate at 250 °C moved over a hundredfold on 17 of 75 faces. Both searches share their potentials and their rules for sites, and can miss the same path.", "Outside the rates, energies are electronic ones, extrapolated to no smearing, with no zero-point, thermal or entropy terms and no spin–orbit coupling. They hold for this slab and coverage, and the slab's size wasn't varied for this case.", "These are calculated steps on ideal slabs, and no forecast of whether or where a film grows, even where the methods agree. A rule that we built on such steps called 22 of 50 published cases of selective deposition rightly (44%), where always saying “no selectivity” gets 25.", "The Al₂O₃ slab isn't in its lowest form. The values here count from the slab as it was prepared, unless they say otherwise."], "doubts": ["This is one patch of 1.1 nm² of one glass, whose sites differ from each other and from other patches'."], "on_the_full_layer": {"the_layer_alone": {"room_above_the_roomiest_site_Å": 2.9, "gap_eV": {"r²SCAN+rVV10": 4.34, "HSE06-D3(BJ)": 5.64}, "band_edges_from_the_vacuum_eV": {"r²SCAN+rVV10": {"highest_filled": -5.87, "lowest_empty": -1.53}, "HSE06-D3(BJ)": {"highest_filled": -6.76, "lowest_empty": -1.12}}, "dipole_e_Å": 0.2}, "binding": {"value": {"quantity": "adsorption energy of the whole precursor, which is negative where it binds", "eV": {"r²SCAN+rVV10": -1.02, "HSE06-D3(BJ)": -1.0, "optB88-vdW": -0.99, "rev-vdW-DF2": -0.7}, "agreement": "The slab's 4 methods with dispersion agree on the sign, and span 0.32 eV, or 31% of r²SCAN+rVV10's value."}, "held_by": "bonding of its Mo to an inhibitor's O", "shortest_distances_Å": {"its Mo to an inhibitor's O": 2.22}, "height_of_its_Mo_above_the_undisturbed_layer's_highest_heavy_atom_Å": 0.8, "bader_charge_of_the_bound_molecule_e": -0.08, "notes_on_the_results": {"doubts": ["The search met a form of the layer that lies 0.28 eV below the one that it was given, and its energies count from that."]}}, "reactions": [{"sort": "exchange of its Cl with the face's O–H", "equation": "O–H* + MoOCl₄ → O–MoOCl₃* + HCl", "outcome": "DFT converged a saddle, which in the learned potential leads from the whole precursor to the products.", "doubts": ["Some of these results are doubtful; see the notes after them."], "values": [{"quantity": "energy of the saddle, from the layer and the gas apart", "eV": {"r²SCAN+rVV10": 2.0, "HSE06-D3(BJ)": 2.08, "optB88-vdW": 1.88, "rev-vdW-DF2": 2.19}, "agreement": "The slab's 4 methods with dispersion agree on the sign, and span 0.31 eV, or 16% of r²SCAN+rVV10's value."}, {"quantity": "barrier, from the bound precursor to the saddle", "eV": {"r²SCAN+rVV10": 3.02, "HSE06-D3(BJ)": 3.08, "optB88-vdW": 2.88, "rev-vdW-DF2": 2.89}, "agreement": "The slab's 4 methods with dispersion span 0.20 eV, or 7% of r²SCAN+rVV10's value."}, {"quantity": "that top less the same reaction's on the clean face, each from its own reactants apart, in its own cell and at its own best site, which needn't be the same one", "eV": {"r²SCAN+rVV10": 3.27, "HSE06-D3(BJ)": 3.46, "optB88-vdW": 3.08, "rev-vdW-DF2": 3.18}, "agreement": "The slab's 4 methods with dispersion agree on the sign, and span 0.38 eV, or 12% of r²SCAN+rVV10's value."}, {"quantity": "reaction energy with all the products on the surface, from the layer and the gas apart", "eV": {"r²SCAN+rVV10": 0.62, "HSE06-D3(BJ)": 0.55, "optB88-vdW": 0.52, "rev-vdW-DF2": 0.85}, "agreement": "The slab's 4 methods with dispersion agree on the sign, and span 0.33 eV, or 53% of r²SCAN+rVV10's value."}, {"quantity": "reaction energy with its last product in the gas, from the layer and the gas apart", "eV": {"r²SCAN+rVV10": 0.97, "HSE06-D3(BJ)": 0.93, "optB88-vdW": 0.9, "rev-vdW-DF2": 1.17}, "agreement": "The slab's 4 methods with dispersion agree on the sign, and span 0.27 eV, or 28% of r²SCAN+rVV10's value."}], "states": [{"state": "the reaction's top", "energy_eV": 2.0, "lengths_Å": {"H98–Cl145": 1.54, "Mo142–O71": 1.94, "O71–H98": 1.27, "Mo142–Cl145": 2.8}, "height_of_its_Mo_above_the_undisturbed_layer's_highest_heavy_atom_Å": -0.3, "other_changes_among_the_surface's_own_bonds": "O71–Al86 parted", "bonded_neighbours_Å": {"O71": "Al87 1.81, Mo142 1.94", "H98": "Cl145 1.54", "Mo142": "O143 1.66, O71 1.94, Cl146 2.29, Cl147 2.30, Cl144 2.31, Cl145 2.80", "Cl145": "H98 1.54, Mo142 2.80"}, "bader_charges_e": {"O71": -1.27, "H98": 0.51, "Mo142": 2.52, "Cl145": -0.59}, "gap_eV": {"r²SCAN+rVV10": 0.49, "HSE06-D3(BJ)": 1.6}, "dipole_e_Å": -0.58}, {"state": "the products on the surface", "energy_eV": 0.62, "lengths_Å": {"H98–Cl145": 1.3, "Mo142–O71": 1.83, "O71–H98": 5.16, "Mo142–Cl145": 5.0}, "height_of_its_Mo_above_the_undisturbed_layer's_highest_heavy_atom_Å": -0.5, "other_changes_among_the_surface's_own_bonds": "O71–Al86 parted", "bonded_neighbours_Å": {"O71": "Al87 1.76, Mo142 1.83", "H98": "Cl145 1.30", "Mo142": "O143 1.66, O71 1.83, O117 2.33, Cl147 2.32, Cl144 2.33, Cl146 2.39", "Cl145": "H98 1.30"}, "bader_charges_e": {"O71": -1.23, "H98": 0.35, "Mo142": 2.59, "Cl145": -0.38}, "gap_eV": {"r²SCAN+rVV10": 1.37, "HSE06-D3(BJ)": 2.56}, "dipole_e_Å": -0.94}, {"state": "the surface without what leaves", "energy_eV": 0.97, "lengths_Å": {"Mo142–O71": 1.84}, "height_of_its_Mo_above_the_undisturbed_layer's_highest_heavy_atom_Å": -0.5, "other_changes_among_the_surface's_own_bonds": "O71–Al86 parted", "bonded_neighbours_Å": {"O71": "Al87 1.76, Mo142 1.84", "Mo142": "O143 1.66, O71 1.84, O117 2.39, Cl147 2.32, Cl146 2.34, Cl144 2.35"}, "bader_charges_e": {"O71": -1.23, "Mo142": 2.58}, "gap_eV": {"r²SCAN+rVV10": 1.47, "HSE06-D3(BJ)": 2.65}, "dipole_e_Å": -0.77}], "notes_on_the_results": {"doubts": ["The search met a form of the layer that lies 0.28 eV below the one that it was given, and its energies count from that.", "The search moved inhibitors by up to 2.5 Å across the face, and the energies include that. No barrier to those moves was calculated, so the layer may block more than this shows."]}}, {"sort": "an attack at the O that anchors the inhibitor, with a ligand going to the face's Al", "equation": "[C₂H₃O₂]* + MoOCl₄ → Cl* + [C₂H₃O₂]MoOCl₃*", "outcome": "DFT converged a saddle. On the way in between the inhibitors, the potential found no hump that lay above both its own top of the reaction and a level 1.1 eV under the gas.", "doubts": ["Some of these results are doubtful; see the notes after them."], "values": [{"quantity": "energy of the saddle, from the layer and the gas apart", "eV": {"r²SCAN+rVV10": 1.08, "HSE06-D3(BJ)": 1.12, "optB88-vdW": 1.04, "rev-vdW-DF2": 1.31}, "agreement": "The slab's 4 methods with dispersion agree on the sign, and span 0.27 eV, or 25% of r²SCAN+rVV10's value."}, {"quantity": "barrier, from the bound precursor to the saddle", "eV": {"r²SCAN+rVV10": 2.1, "HSE06-D3(BJ)": 2.12, "optB88-vdW": 2.03, "rev-vdW-DF2": 2.0}, "agreement": "The slab's 4 methods with dispersion span 0.12 eV, or 6% of r²SCAN+rVV10's value."}, {"quantity": "reaction energy with all the products on the surface, from the layer and the gas apart", "eV": {"r²SCAN+rVV10": 0.36, "HSE06-D3(BJ)": 0.47, "optB88-vdW": 0.34, "rev-vdW-DF2": 0.62}, "agreement": "The slab's 4 methods with dispersion agree on the sign, and span 0.28 eV, or 78% of r²SCAN+rVV10's value."}], "states": [{"state": "the reaction's top", "energy_eV": 1.08, "lengths_Å": {"Mo142–O137": 2.3, "Cl144–Al75": 2.29, "Mo142–Cl144": 3.6, "O137–Al75": 2.54}, "height_of_its_Mo_above_the_undisturbed_layer's_highest_heavy_atom_Å": 0.8, "bonded_neighbours_Å": {"Al75": "O88 1.79, O79 1.84, O77 1.89, O102 1.95, Cl144 2.29", "O137": "C136 1.27, Mo142 2.30", "Mo142": "O143 1.66, O103 2.00, O137 2.30, Cl146 2.32, Cl147 2.32, Cl145 2.35", "Cl144": "Al75 2.29"}, "bader_charges_e": {"Al75": 2.58, "O137": -1.25, "Mo142": 2.51, "Cl144": -0.8}, "gap_eV": {"r²SCAN+rVV10": 0.88, "HSE06-D3(BJ)": 1.77}, "dipole_e_Å": -0.19}, {"state": "the products on the surface", "energy_eV": 0.36, "lengths_Å": {"Mo142–O137": 1.98, "Cl144–Al75": 2.29, "Mo142–Cl144": 5.35, "O137–Al75": 3.89}, "height_of_its_Mo_above_the_undisturbed_layer's_highest_heavy_atom_Å": 1.3, "bonded_neighbours_Å": {"Al75": "O88 1.76, O79 1.85, O77 1.87, O102 1.88, Cl144 2.29", "O137": "C136 1.26, Mo142 1.98", "Mo142": "O143 1.67, O137 1.98, O103 2.06, Cl146 2.26, Cl147 2.29, Cl145 2.46", "Cl144": "Al75 2.29"}, "bader_charges_e": {"Al75": 2.58, "O137": -1.19, "Mo142": 2.6, "Cl144": -0.79}, "gap_eV": {"r²SCAN+rVV10": 1.28, "HSE06-D3(BJ)": 2.31}, "dipole_e_Å": -0.41}], "positions_Å": {"the reaction's top": "Al75 9.95 2.67 15.96; O77 9.44 1.06 15.11; O79 10.69 2.96 14.30; O88 8.70 3.87 15.53; O102 10.92 1.40 17.09; O103 10.47 1.62 19.28; C136 7.26 2.08 17.66; O137 8.44 2.43 17.98; Mo142 9.27 3.01 20.05; O143 8.49 4.42 19.65; Cl144 11.20 4.12 17.22; Cl145 7.79 1.24 20.52; Cl146 11.30 4.02 20.49; Cl147 9.03 3.23 22.35"}, "notes_on_the_results": {"doubts": ["Its saddle wasn't followed down to the reactants and the products.", "The search met a form of the layer that lies 0.28 eV below the one that it was given, and its energies count from that.", "Bonds that the equation doesn't show have changed in the reaction's top (Al68–O131 parted), and its energy includes that.", "Bonds that the equation doesn't show have changed in the products on the surface (Al68–O131 parted), and its energy includes that."]}}], "not_searched": ["The clean face's reaction MoOCl₄ → MoOCl₃* + Cl* wasn't searched here."], "rates": {"celsius": [250, 400, 550], "gas_pressure_Pa": 10, "log10_collisions_with_a_site_per_second": [4.2, 4.1, 4.1], "the_whole_molecule": {"vibrations": "estimated", "entropy_of_adsorption_J_per_mol_K_at_400_C_and_1_bar": -184, "desorption": {"log10_prefactor_per_second_at_400_C": 17.5, "arrhenius_activation_energy_eV_at_400_C": {"r²SCAN+rVV10": 0.97, "rev-vdW-DF2": 0.65, "optB88-vdW": 0.94, "HSE06-D3(BJ)": 0.95}, "log10_rate_constant_per_second": {"r²SCAN+rVV10": [8.2, 10.3, 11.6], "rev-vdW-DF2": [11.3, 12.7, "at once"], "optB88-vdW": [8.4, 10.4, 11.7], "HSE06-D3(BJ)": [8.4, 10.4, 11.7], "spread": [3.1, 2.4, null]}}, "log10_share_of_sites_taken_if_it_did_not_react": {"r²SCAN+rVV10": [-4.0, -6.2, -7.5], "rev-vdW-DF2": [-7.1, -8.6, -9.5], "optB88-vdW": [-4.2, -6.3, -7.6], "HSE06-D3(BJ)": [-4.2, -6.3, -7.6], "spread": [3.1, 2.4, 2.0]}}, "reactions": [{"equation": "O–H* + MoOCl₄ → O–MoOCl₃* + HCl", "vibrations": "from the clean face and estimated", "over_its_transition_state_from_the_bound_molecule": {"log10_prefactor_per_second_at_400_C": 13.2, "arrhenius_activation_energy_eV_at_400_C": {"r²SCAN+rVV10": 3.02, "rev-vdW-DF2": 2.89, "optB88-vdW": 2.88, "HSE06-D3(BJ)": 3.08}, "log10_rate_constant_per_second": {"r²SCAN+rVV10": [-15.9, -9.4, -5.3], "rev-vdW-DF2": [-14.6, -8.4, -4.5], "optB88-vdW": [-14.5, -8.4, -4.4], "HSE06-D3(BJ)": [-16.5, -9.9, -5.6], "spread": [2.0, 1.5, 1.2]}}, "log10_reverse_rate_constant_per_second": {"r²SCAN+rVV10": [-0.9, 1.9, 3.7], "rev-vdW-DF2": [-0.5, 2.2, 4.0], "optB88-vdW": [-0.7, 2.1, 3.8], "HSE06-D3(BJ)": [-2.4, 0.8, 2.8], "spread": [1.9, 1.4, 1.2]}, "desorption_of_its_by_product": {"log10_prefactor_per_second_at_400_C": 14.2, "arrhenius_activation_energy_eV_at_400_C": {"r²SCAN+rVV10": 0.24, "rev-vdW-DF2": 0.21, "optB88-vdW": 0.26, "HSE06-D3(BJ)": 0.26}, "log10_rate_constant_per_second": {"r²SCAN+rVV10": [11.9, 12.5, 12.8], "rev-vdW-DF2": [12.2, 12.7, 12.9], "optB88-vdW": [11.7, 12.3, 12.6], "HSE06-D3(BJ)": [11.7, 12.3, 12.6], "spread": [0.5, 0.4, 0.3]}}, "log10_chance_that_a_colliding_molecule_reacts_before_it_leaves": {"r²SCAN+rVV10": [-24.0, -19.7, -16.8], "rev-vdW-DF2": [-25.9, -21.1, -18.0], "optB88-vdW": [-22.9, -18.8, -16.1], "HSE06-D3(BJ)": [-24.8, -20.3, -17.3], "spread": [3.0, 2.3, 1.9]}, "log10_rate_per_site_per_second_if_it_were_the_only_reaction": {"r²SCAN+rVV10": [-19.9, -15.6, -12.8], "rev-vdW-DF2": [-21.7, -17.0, -13.9], "optB88-vdW": [-18.8, -14.7, -12.1], "HSE06-D3(BJ)": [-20.7, -16.2, -13.3], "spread": [2.9, 2.3, 1.8]}}, {"equation": "[C₂H₃O₂]* + MoOCl₄ → Cl* + [C₂H₃O₂]MoOCl₃*, where the inhibitor's group is in square brackets", "note": "By r²SCAN+rVV10 at 250 °C its product mostly falls back, so its rate rests on the assumed further step, and would be higher if that is quicker.", "vibrations": "estimated", "over_its_transition_state_from_the_bound_molecule": {"log10_prefactor_per_second_at_400_C": 13.2, "arrhenius_activation_energy_eV_at_400_C": {"r²SCAN+rVV10": 2.16, "rev-vdW-DF2": 2.06, "optB88-vdW": 2.09, "HSE06-D3(BJ)": 2.18}, "log10_rate_constant_per_second": {"r²SCAN+rVV10": [-7.6, -3.0, 0.0], "rev-vdW-DF2": [-6.6, -2.2, 0.6], "optB88-vdW": [-6.9, -2.4, 0.4], "HSE06-D3(BJ)": [-7.7, -3.1, -0.1], "spread": [1.1, 0.9, 0.7]}}, "log10_reverse_rate_constant_per_second": {"r²SCAN+rVV10": [5.7, 7.4, 8.4], "rev-vdW-DF2": [6.0, 7.6, 8.6], "optB88-vdW": [6.0, 7.6, 8.6], "HSE06-D3(BJ)": [6.4, 7.9, 8.9], "spread": [0.7, 0.5, 0.5]}, "log10_rate_of_first_reaching_its_product_per_site_per_second": {"r²SCAN+rVV10": [-11.6, -9.1, -7.5], "rev-vdW-DF2": [-13.7, -10.8, -8.9], "optB88-vdW": [-11.1, -8.8, -7.2], "HSE06-D3(BJ)": [-11.9, -9.4, -7.7], "spread": [2.6, 2.0, 1.7]}, "log10_rate_per_site_per_second_if_it_were_the_only_reaction": {"r²SCAN+rVV10": [-17.3, -16.5, -15.9], "rev-vdW-DF2": [-19.8, -18.4, -17.5], "optB88-vdW": [-17.1, -16.3, -15.8], "HSE06-D3(BJ)": [-18.3, -17.3, -16.6], "spread": [2.7, 2.1, 1.7]}}]}}, "on_the_layer_with_one_molecule_missing": {"the_layer_alone": {"room_above_the_roomiest_site_Å": 3.0, "gap_eV": {"r²SCAN+rVV10": 4.68, "HSE06-D3(BJ)": 5.75}, "band_edges_from_the_vacuum_eV": {"r²SCAN+rVV10": {"highest_filled": -5.97, "lowest_empty": -1.29}, "HSE06-D3(BJ)": {"highest_filled": -6.79, "lowest_empty": -1.04}}, "dipole_e_Å": 0.28}, "reactions": [{"sort": "exchange of its Cl with the face's O–H", "equation": "O–H* + MoOCl₄ → O–MoOCl₃* + HCl", "outcome": "DFT converged a saddle.", "doubts": ["Some of these results are doubtful; see the notes after them."], "values": [{"quantity": "energy of the saddle, from the layer and the gas apart", "eV": {"r²SCAN+rVV10": 0.75, "HSE06-D3(BJ)": 0.78, "optB88-vdW": 0.77, "rev-vdW-DF2": 1.02}, "agreement": "The slab's 4 methods with dispersion agree on the sign, and span 0.27 eV, or 36% of r²SCAN+rVV10's value."}, {"quantity": "barrier, from the bound precursor to the saddle", "eV": {"r²SCAN+rVV10": 1.65, "HSE06-D3(BJ)": 1.81, "optB88-vdW": 1.76, "rev-vdW-DF2": 1.68}, "agreement": "The slab's 4 methods with dispersion span 0.16 eV, or 10% of r²SCAN+rVV10's value."}, {"quantity": "that top less the same reaction's on the clean face, each from its own reactants apart, in its own cell and at its own best site, which needn't be the same one", "eV": {"r²SCAN+rVV10": 2.01, "HSE06-D3(BJ)": 2.16, "optB88-vdW": 1.97, "rev-vdW-DF2": 2.01}, "agreement": "The slab's 4 methods with dispersion agree on the sign, and span 0.19 eV, or 9% of r²SCAN+rVV10's value."}, {"quantity": "reaction energy with all the products on the surface, from the layer and the gas apart", "eV": {"r²SCAN+rVV10": 0.4, "HSE06-D3(BJ)": 0.36, "optB88-vdW": 0.4, "rev-vdW-DF2": 0.68}, "agreement": "The slab's 4 methods with dispersion agree on the sign, and span 0.32 eV, or 80% of r²SCAN+rVV10's value."}, {"quantity": "reaction energy with its last product in the gas, from the layer and the gas apart", "eV": {"r²SCAN+rVV10": 0.63, "HSE06-D3(BJ)": 0.48, "optB88-vdW": 0.59, "rev-vdW-DF2": 0.81}, "agreement": "The slab's 4 methods with dispersion agree on the sign, and span 0.33 eV, or 52% of r²SCAN+rVV10's value."}], "states": [{"state": "the reaction's top", "energy_eV": 0.75, "lengths_Å": {"H99–Cl140": 1.52, "Mo137–O71": 1.88, "O71–H99": 1.26, "Mo137–Cl140": 2.94}, "height_of_its_Mo_above_the_undisturbed_layer's_highest_heavy_atom_Å": 0.1, "other_changes_among_the_surface's_own_bonds": "Al88–O119 and Al88–O132 formed, and O71–Al87 parted", "bonded_neighbours_Å": {"O71": "Mo137 1.88, Al88 2.00", "H99": "Cl140 1.52", "Mo137": "O138 1.66, O71 1.88, Cl141 2.30, Cl142 2.32, Cl139 2.35, Cl140 2.94", "Cl140": "H99 1.52, Mo137 2.94"}, "bader_charges_e": {"O71": -1.16, "H99": 0.51, "Mo137": 2.52, "Cl140": -0.6}, "gap_eV": {"r²SCAN+rVV10": 1.62, "HSE06-D3(BJ)": 2.76}, "dipole_e_Å": -0.96}, {"state": "the products on the surface", "energy_eV": 0.4, "lengths_Å": {"H99–Cl140": 1.31, "Mo137–O71": 1.79, "O71–H99": 2.82, "Mo137–Cl140": 3.25}, "height_of_its_Mo_above_the_undisturbed_layer's_highest_heavy_atom_Å": 0.0, "other_changes_among_the_surface's_own_bonds": "Al88–O119 and Al88–O132 formed, and O71–Al87 parted", "bonded_neighbours_Å": {"O71": "Mo137 1.79, Al88 1.92", "H99": "Cl140 1.31", "Mo137": "O138 1.66, O71 1.79, Cl142 2.32, Cl141 2.33, Cl139 2.38", "Cl140": "H99 1.31"}, "bader_charges_e": {"O71": -1.11, "H99": 0.38, "Mo137": 2.53, "Cl140": -0.4}, "gap_eV": {"r²SCAN+rVV10": 2.22, "HSE06-D3(BJ)": 3.18}, "dipole_e_Å": -1.11}, {"state": "the surface without what leaves", "energy_eV": 0.63, "lengths_Å": {"Mo137–O71": 1.76}, "height_of_its_Mo_above_the_undisturbed_layer's_highest_heavy_atom_Å": -0.2, "other_changes_among_the_surface's_own_bonds": "Al88–O119 and Al88–O132 formed, and O71–Al87 parted", "bonded_neighbours_Å": {"O71": "Mo137 1.76, Al88 1.98", "Mo137": "O138 1.67, O71 1.76, Cl142 2.33, Cl141 2.36, Cl139 2.38"}, "bader_charges_e": {"O71": -1.06, "Mo137": 2.52}, "gap_eV": {"r²SCAN+rVV10": 2.21, "HSE06-D3(BJ)": 3.24}, "dipole_e_Å": -0.89}], "positions_Å": {"the reaction's top": "O71 8.13 4.41 18.25; Al88 7.27 4.63 16.46; H99 9.36 4.56 18.49; Mo137 7.75 3.91 20.02; O138 6.12 3.59 20.05; Cl139 8.42 1.71 19.53; Cl140 10.54 4.59 19.44; Cl141 8.50 3.46 22.15; Cl142 7.57 6.12 20.71"}, "notes_on_the_results": {"doubts": ["Its saddle wasn't followed down to the reactants and the products.", "The search met a form of the layer that lies 0.39 eV below the one that it was given, and its energies count from that.", "The search drew one of the face's own O atoms 2.4 Å up, and the energies include that. No barrier to that was calculated.", "The search drew one of the face's own O atoms 2.4 Å up in the products, and the energies include that. No barrier to that was calculated."]}}, {"sort": "an attack at the O that anchors the inhibitor, with a ligand going to the face's Al", "equation": "[C₂H₃O₂]* + MoOCl₄ → Cl* + [C₂H₃O₂]MoOCl₃*", "outcome": "DFT converged a saddle, which in the learned potential leads from the whole precursor to the products. On the way in between the inhibitors, the potential found no hump that lay above both its own top of the reaction and a level 1.1 eV under the gas.", "values": [{"quantity": "energy of the saddle, from the layer and the gas apart", "eV": {"r²SCAN+rVV10": 1.14, "HSE06-D3(BJ)": 1.18, "optB88-vdW": 0.97, "rev-vdW-DF2": 1.26}, "agreement": "The slab's 4 methods with dispersion agree on the sign, and span 0.29 eV, or 25% of r²SCAN+rVV10's value."}, {"quantity": "barrier, from the bound precursor to the saddle", "eV": {"r²SCAN+rVV10": 2.04, "HSE06-D3(BJ)": 2.21, "optB88-vdW": 1.97, "rev-vdW-DF2": 1.93}, "agreement": "The slab's 4 methods with dispersion span 0.28 eV, or 14% of r²SCAN+rVV10's value."}, {"quantity": "reaction energy with all the products on the surface, from the layer and the gas apart", "eV": {"r²SCAN+rVV10": 0.07, "HSE06-D3(BJ)": 0.01, "optB88-vdW": -0.1, "rev-vdW-DF2": 0.18}, "agreement": "The slab's 4 methods with dispersion disagree on the sign, and span 0.28 eV, about a value near zero."}], "states": [{"state": "the reaction's top", "energy_eV": 1.14, "lengths_Å": {"Mo137–O133": 2.22, "Cl139–Al83": 2.59, "Mo137–Cl139": 2.54, "O133–Al83": 2.28}, "height_of_its_Mo_above_the_undisturbed_layer's_highest_heavy_atom_Å": -0.5, "other_changes_among_the_surface's_own_bonds": "Al63–O77 parted", "bonded_neighbours_Å": {"Al83": "O77 1.69, O86 1.78, O125 1.80, O133 2.28, Cl139 2.59", "O133": "C131 1.31, Mo137 2.22, Al83 2.28", "Mo137": "O138 1.67, O133 2.22, Cl141 2.27, Cl142 2.27, Cl140 2.30, Cl139 2.54", "Cl139": "Mo137 2.54, Al83 2.59"}, "bader_charges_e": {"Al83": 2.57, "O133": -1.29, "Mo137": 2.43, "Cl139": -0.65}, "gap_eV": {"r²SCAN+rVV10": 0.24, "HSE06-D3(BJ)": 1.19}, "dipole_e_Å": 0.27}, {"state": "the products on the surface", "energy_eV": 0.07, "lengths_Å": {"Mo137–O133": 1.89, "Cl139–Al83": 2.18, "Mo137–Cl139": 6.8, "O133–Al83": 5.21}, "height_of_its_Mo_above_the_undisturbed_layer's_highest_heavy_atom_Å": 0.0, "other_changes_among_the_surface's_own_bonds": "Al63–O77 parted", "bonded_neighbours_Å": {"Al83": "O77 1.71, O86 1.77, O125 1.82, Cl139 2.18", "O133": "C131 1.34, Mo137 1.89", "Mo137": "O138 1.66, O133 1.89, Cl140 2.26, Cl142 2.30, Cl141 2.31", "Cl139": "Al83 2.18"}, "bader_charges_e": {"Al83": 2.56, "O133": -1.1, "Mo137": 2.48, "Cl139": -0.84}, "gap_eV": {"r²SCAN+rVV10": 0.42, "HSE06-D3(BJ)": 1.42}, "dipole_e_Å": 0.23}], "notes_on_the_results": {"doubts": ["The search met a form of the layer that lies 0.59 eV below the one that it was given, and its energies count from that."]}}], "not_searched": ["The clean face's reaction MoOCl₄ → MoOCl₃* + Cl* wasn't searched here."], "rates": {"celsius": [250, 400, 550], "gas_pressure_Pa": 10, "log10_collisions_with_a_site_per_second": [4.2, 4.1, 4.1], "the_whole_molecule": {"vibrations": "estimated", "entropy_of_adsorption_J_per_mol_K_at_400_C_and_1_bar": -168, "log10_share_of_sites_taken_if_it_did_not_react": {"r²SCAN+rVV10": [-3.8, -5.8, -7.1], "rev-vdW-DF2": [-6.1, -7.6, -8.5], "optB88-vdW": [-3.0, -5.2, -6.5], "HSE06-D3(BJ)": [-2.6, -4.9, -6.3], "spread": [3.5, 2.7, 2.2]}}, "reactions": [{"equation": "O–H* + MoOCl₄ → O–MoOCl₃* + HCl", "vibrations": "calculated and from the clean face and estimated", "over_its_transition_state_from_the_bound_molecule": {"log10_prefactor_per_second_at_400_C": 13.2, "arrhenius_activation_energy_eV_at_400_C": {"r²SCAN+rVV10": 1.66, "rev-vdW-DF2": 1.69, "optB88-vdW": 1.76, "HSE06-D3(BJ)": 1.82}, "log10_rate_constant_per_second": {"r²SCAN+rVV10": [-2.7, 0.8, 3.1], "rev-vdW-DF2": [-3.0, 0.6, 2.9], "optB88-vdW": [-3.8, 0.0, 2.4], "HSE06-D3(BJ)": [-4.3, -0.4, 2.1], "spread": [1.6, 1.2, 1.0]}}, "log10_reverse_rate_constant_per_second": {"r²SCAN+rVV10": [10.3, 10.8, 11.1], "rev-vdW-DF2": [10.4, 10.9, 11.2], "optB88-vdW": [10.1, 10.7, 11.0], "HSE06-D3(BJ)": [9.6, 10.3, 10.7], "spread": [0.8, 0.6, 0.5]}, "desorption_of_its_by_product": "at once", "log10_chance_that_a_colliding_molecule_reacts_before_it_leaves": {"r²SCAN+rVV10": [-10.7, -9.1, -8.1], "rev-vdW-DF2": [-13.3, -11.2, -9.7], "optB88-vdW": [-10.9, -9.3, -8.2], "HSE06-D3(BJ)": [-11.0, -9.4, -8.3], "spread": [2.6, 2.1, 1.6]}, "log10_rate_per_site_per_second_if_it_were_the_only_reaction": {"r²SCAN+rVV10": [-6.5, -5.0, -4.0], "rev-vdW-DF2": [-9.2, -7.1, -5.7], "optB88-vdW": [-6.7, -5.2, -4.1], "HSE06-D3(BJ)": [-6.9, -5.3, -4.2], "spread": [2.7, 2.1, 1.7]}}, {"equation": "[C₂H₃O₂]* + MoOCl₄ → Cl* + [C₂H₃O₂]MoOCl₃*, where the inhibitor's group is in square brackets", "note": "By r²SCAN+rVV10 at 250 °C its product mostly falls back, so its rate rests on the assumed further step, and would be higher if that is quicker.", "vibrations": "estimated", "over_its_transition_state_from_the_bound_molecule": {"log10_prefactor_per_second_at_400_C": 13.2, "log10_rate_constant_per_second": {"r²SCAN+rVV10": [-7.0, -2.5, 0.4], "rev-vdW-DF2": [-5.9, -1.7, 1.1], "optB88-vdW": [-6.3, -2.0, 0.8], "HSE06-D3(BJ)": [-8.6, -3.8, -0.7], "spread": [2.7, 2.1, 1.8]}}, "log10_rate_per_site_per_second_if_it_were_the_only_reaction": {"r²SCAN+rVV10": [-13.2, -13.1, -13.0], "rev-vdW-DF2": [-14.2, -13.9, -13.7], "optB88-vdW": [-11.5, -11.8, -12.0], "HSE06-D3(BJ)": [-12.6, -12.7, -12.7], "spread": [2.7, 2.1, 1.7]}}]}}, "run_times": ["annealing of the layer with the learned potential PET-MAD and D3(BJ), 2 runs (136 to 141 atoms): 583 to 832 s each on 16 vCPUs (AMD EPYC, Intel Xeon).", "search for the precursor's poses on the layer with the learned potential PET-MAD and D3(BJ), 2 runs (142 to 147 atoms): 983 to 1,132 s each on 16 vCPUs (AMD EPYC).", "search for the precursor's reaction in the layer with the learned potential PET-MAD and D3(BJ), 5 runs (142 to 147 atoms): 2,999 to 5,797 s each on 16 vCPUs (AMD EPYC).", "r²SCAN+rVV10 relaxation of a molecule in the DFT code, with the learned potential PET-MAD choosing the steps, 2 runs (2 to 6 atoms): 15 to 19 s each on 8 vCPUs (AMD EPYC).", "r²SCAN+rVV10 single point of a molecule in the DFT code, with a search for lower electronic states, 2 runs (2 to 6 atoms): 16 to 23 s each on 8 vCPUs (AMD EPYC).", "r²SCAN+rVV10 relaxation, with the learned potential PET-MAD choosing the steps, 24 runs (136 to 147 atoms): 24 to 215 s each on 16 vCPUs (AMD EPYC, Intel Xeon).", "anneals by molecular dynamics, and relaxations with a learned potential, and not DFT, 9 runs (142 to 147 atoms): 46 to 172 s each on one shared H100.", "r²SCAN+rVV10 single point, with a search for lower electronic states, 16 runs (136 to 147 atoms): 55 to 237 s each on 16 vCPUs (AMD EPYC, Intel Xeon).", "r²SCAN+rVV10 search for a saddle in the DFT code, with the learned potential PET-MAD choosing the steps, 4 runs (142 to 147 atoms): 126 to 443 s each on 16 vCPUs (AMD EPYC, Intel Xeon).", "rev-vdW-DF2 single point, with a search for lower electronic states, 4 runs (136 to 142 atoms): 45 to 128 s each on 16 vCPUs (AMD EPYC, Intel Xeon).", "optB88-vdW single point, with a search for lower electronic states, 4 runs (136 to 142 atoms): 48 to 72 s each on 16 vCPUs (AMD EPYC).", "HSE06-D3(BJ) single point, with a search for lower electronic states (141 atoms): 16 s on one H100.", "rev-vdW-DF2 single point of a molecule in the DFT code, with a search for lower electronic states, 2 runs (2 to 6 atoms): 15 to 56 s each on 8 vCPUs (AMD EPYC, Intel Xeon).", "optB88-vdW single point of a molecule in the DFT code, with a search for lower electronic states, 2 runs (2 to 6 atoms): 11 to 19 s each on 8 vCPUs (AMD EPYC).", "HSE06-D3(BJ) single point of a molecule in the DFT code, with a search for lower electronic states, 2 runs (2 to 6 atoms): 14 to 29 s each on 8 vCPUs (AMD EPYC).", "rev-vdW-DF2 single points on 6 structures in the DFT code, with a search for lower electronic states, 2 runs (142 to 147 atoms): 213 to 292 s each on 16 vCPUs (AMD EPYC).", "optB88-vdW single points on 6 structures in the DFT code, with a search for lower electronic states, 2 runs (142 to 147 atoms): 288 to 325 s each on 16 vCPUs (AMD EPYC, Intel Xeon).", "HSE06-D3(BJ) single points on 6 structures in the DFT code, with a search for lower electronic states (147 atoms): 86 s on one H100.", "HSE06-D3(BJ) single point, with a search for lower electronic states (136 atoms): 24 s on one H200.", "HSE06-D3(BJ) single point, with a search for lower electronic states, 2 runs (136 to 142 atoms): 158 to 166 s each on 16 vCPUs (AMD EPYC).", "HSE06-D3(BJ) single points on 6 structures in the DFT code, with a search for lower electronic states (142 atoms): 2,275 s on 16 vCPUs (AMD EPYC).", "r²SCAN+rVV10 force constants by finite differences in the DFT code, 2 runs (136 to 142 atoms): 120 to 329 s each on 16 vCPUs (AMD EPYC).", "r²SCAN+rVV10 force constants by finite differences in the DFT code (6 atoms): 155 s on 8 vCPUs (AMD EPYC)."]}